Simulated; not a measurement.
{"formula": "K5AgBi2", "space_group": "R-3m", "property": "lattice thermal conductivity", "of": {"temperature_K": 600}, "method": {"name": "the phonons' Boltzmann equation with three-phonon, four-phonon and isotope scattering, and wave-like tunnelling between branches, on forces from r²SCAN+rVV10", "program": "The DFT code, phono3py 4.13 and FourPhonon 1.3, with our own scripts for the force constants", "known_error": "In our tests near 300 K, some in PBEsol, crystals that were too anharmonic for this method or had imaginary modes came out at 0.3 to 4 times the measured value."}, "notes": ["The crystal is taken as perfectly ordered, and any mixing of its elements on one kind of site, as in a solid solution, would usually lower the conductivity, and greatly if their masses differ widely.", "An element's sites are numbered in the order in which the structure lists them.", "Wavevectors q are in the reciprocal axes of the conventional cell.", "The vibrations are calculated without spin–orbit coupling, which can shift them with such heavy atoms.", "The remaining notes are on the crystal's structure and ground state.", "The ground state's two gaps alone don't show whether spin–orbit coupling has inverted the bands.", "With spin–orbit coupling a gap in r²SCAN+rVV10 is usually too narrow, unless the bands are inverted, so it needn't be nearer the real one than the gap without."], "caution": "Some of these results are doubtful; see the notes after them.", "structure": {"cell": {"a": 6.005, "c": 29.308}, "sites": [["K", "3a", 0, 0, 0], ["K", "6c", 0, 0, 0.1314], ["K", "6c", 0, 0, 0.2826], ["Ag", "3b", 0, 0, 0.5], ["Bi", "6c", 0, 0, 0.4067]], "relaxed_in": "r²SCAN+rVV10", "starting_structure": "a calculated one from the Alexandria database"}, "values": {"conductivity_W_per_m_K": null}, "ground_state": {"method": "r²SCAN+rVV10", "program": "dft", "energy_above_hull_meV_per_atom": 1, "magnetic_order": "none"}, "notes_on_the_results": {"notes": ["The conductivity isn't settled, since in displacements as large as thermal motion's at 600 K the cubic forces are 43.7% of the harmonic ones, and we trust force constants of the lattice at rest only up to 30%. The fitted force constants give no imaginary phonon.", "Its phonons' widths are on average 18.6% of their frequencies, counting none as over 100%, where we trust this perturbation theory only up to 8%. Without four-phonon scattering, whose calculated rates are unsure once they are so high, the mean width would be 12.0%. The solution itself came to 0.26 W/(m K), as a mean over directions. That and the figures below may be far off, and count as no values. In our tests, crystals that were too anharmonic mostly came out at 0.4 to 0.9 times their measured conductivities, but CuI at 4 times. The force constants were fitted to the forces in 108 randomly displaced supercells, with Born charges found by perturbation theory with r²SCAN.", "By direction, the solution came to 0.25 W/(m K) in the plane of a and b, and 0.30 along c.", "The heat capacity is 1.08 MJ/(m³ K). In displacements as large as classical thermal motion's, the cubic forces are 44% of the harmonic ones. The strongest bonds set that figure, which says little of a loosely held atom. Over all the modes, most of which carry little heat, the phonons' widths are on average 18.6% of their frequencies, and would be 12.0% without four-phonon scattering. Four-phonon collisions make 27% of the scattering of those that carry the heat.", "Half of the heat is carried by phonons below 21 cm⁻¹, and nine tenths below 69, in a spectrum that reaches 175 and whose widest gap runs from 141 to 169. Half is carried by free paths of over 3.7 nm, in modes that hold 1.0% of the heat capacity. Half is carried by phonons that are faster than 1.5 km/s, and half by those that live longer than 2.1 ps. These medians follow whichever modes still carry the heat, so more scattering can raise them.", "By frequency, in steps of 10 cm⁻¹ from zero, the shares of the heat are 9, 39, 19, 12, 6, 3, 2, 2, 2 and 2%, with 4% above 100. By branch, counted from the lowest at each wavevector, the first 6 carry 24, 26, 22, 7, 6 and 1%, and the other 18 together 15%.", "These are the 8 modes with the largest shares of the heat on this mesh of 1,521 wavevectors, each with its number of equivalent wavevectors, its frequency, speed and lifetime, and their joint share: branch 3 at q = (1/13, 0, 0), ×6, 14 cm⁻¹, 2.7 km/s, 7.9 ps, 4.6%; branch 2 at q = (1/13, 0, 1/3), ×6, 12 cm⁻¹, 2.4 km/s, 8.9 ps, 3.1%; branch 3 at q = (0, 0, 1/3), ×2, 12 cm⁻¹, 3.1 km/s, 15 ps, 2.9%; branch 3 at q = (0, 1/13, 1/3), ×6, 14 cm⁻¹, 2.3 km/s, 7.7 ps, 2.5%; branch 2 at q = (0, 1/13, 1/3), ×6, 12 cm⁻¹, 2.2 km/s, 8.0 ps, 2.4%; branch 2 at q = (1/13, 0, 0), ×6, 7 cm⁻¹, 1.5 km/s, 12 ps, 2.1%; branch 2 at q = (0, 1/13, 2/3), ×6, 14 cm⁻¹, 2.5 km/s, 5.6 ps, 1.7%; branch 1 at q = (1/13, 0, 1/3), ×6, 7 cm⁻¹, 1.4 km/s, 13 ps, 1.6%. The modes nearest Γ also stand for the longer waves that the mesh misses, so their shares, and those of the lowest frequencies, depend on the mesh. The four-phonon rates are sampled at random, so the lifetime and share of a mode that is scattered mostly that way can be far off.", "It would be 21% higher without four-phonon scattering, the same with one isotope of each element, and the same by relaxation times, which treat every collision as resisting the flow. Tunnelling between modes gives 48% of it, or 0.13 W/(m K), which is left out of the shares of the heat above. Our own correction for the longest sound waves, which phono3py's mesh samples poorly, gives 5% of the conductivity. In grains of 100 nm, whose walls scatter every phonon, it is 0.25 W/(m K), or 96% as much. That includes 0.13 W/(m K) of tunnelling, which was calculated again with the walls' scattering added to the modes' widths. Of the heat in those grains, tunnelling aside, half is carried below 23 cm⁻¹ and nine tenths below 74, and the lowest three branches carry 69%. With tunnelling, the conductivity within such a grain is 0.24 W/(m K) along a, 0.24 along b and 0.29 along c. Tunnelling isn't calculated again for the mean values without four-phonon scattering and with one isotope of each element, but is held at 0.13 W/(m K).", "By the fitted force constants, the lowest optical mode at Γ is 29 cm⁻¹, moving the atoms mostly perpendicular to c, with 88% of its kinetic energy on Bi and 12% on K; and the lowest mode of the waves that double the cell, at q = (0, 0, 3/2), is 8 cm⁻¹, moving the atoms mostly perpendicular to c, with 75% of its kinetic energy on Bi and 25% on K (14% on K3). Under 40 cm⁻¹ the fit can be off by tens of cm⁻¹, and can hide a weak instability. A mode can be low because its atoms are heavy, so these shares needn't show which atom is held most loosely.", "At 600 K its phonons are strongly damped. Heat then also shifts their frequencies, which is left out, and can change the value by a third or more.", "In its harmonic spectrum, by frozen waves, a mode at Γ or on the zone's boundary is too soft, beside the calculation's noise, to be sure of its frequency or that it's real.", "The remaining notes are on the crystal's structure and ground state.", "At its size, the gap in r²SCAN+rVV10 is typically 20 to 40% too narrow, by our tests, and can be under half the real one."]}, "run_times": {"this_property": ["Drawing of randomly displaced supercells: 1 s on 4 vCPUs (AMD EPYC).", "r²SCAN+rVV10 single point, 94 runs: from 5 s (40 atoms, 3 k-points) to 36 s (24 atoms, 3×3×3 k-mesh) on 16 vCPUs, summing to 25 min.", "r²SCAN+rVV10 single point, 18 runs (24 atoms): from 21 s (6 k-points) to 36 s (2×2×2 k-mesh) on 4 vCPUs (Intel Xeon), summing to 8.4 min.", "r²SCAN DFPT permittivity and Born charges with their ground state (8 atoms, 108 k-points, further k-points of its own for the field's response): 61 s on 16 vCPUs (Intel Xeon).", "phono3py and FourPhonon, phonon Boltzmann transport with three-phonon scattering and randomly sampled four-phonon processes, after a fit of force constants to given forces (8 atoms, 1,521 three-phonon q-points): 3.2 min on 16 vCPUs (AMD EPYC).", "Together these used 8.2 vCPU-hours."]}}